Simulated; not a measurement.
{"property": "core-level binding energies and their shifts (XPS)", "surface": "bare NiSi(010), in the setting Pnma, whose b is the shortest axis", "species": "GaMe3 (trimethylgallium), adsorbed whole. Its Ga is bonded to 2 Ni of the surface; 1 of its C is bonded to 1 Ni of the surface.", "structure_from": "r²SCAN+rVV10 in our DFT code relaxed it, after a search with a learned potential. It's the lowest structure found in which the adsorbate stays whole, but the search also met a lower product of a reaction. In that functional it lies at -1.14 eV from the clean slab and the free adsorbate.", "series": ["Core levels after adsorption of compounds of Ga on bare NiSi(010), in the setting Pnma, whose b is the shortest axis, changing the ligands", "Core levels after adsorption of the compounds MMe3 on bare NiSi(010), in the setting Pnma, whose b is the shortest axis, changing the central atom M", "Core levels after adsorption of GaMe3 on bare silicides and aluminides, changing the compound"], "slab": "The slab was cut from the bulk crystal, with 5 atomic layers. The lowest 2 are held at the bulk's places. Here its cell has 40 Ni, 40 Si, Ga, 3 C and 9 H in all, on 1.13 nm², which makes 0.89 of the added species per nm². This five-layer slab takes a (1×2) distortion of up to 0.5 Å, which is calculated and not a measured one, and an adsorbate can change it. The clean face is metastable, as a rearranged form of a slab of 80 atoms lies about 0.1 eV lower in r²SCAN+rVV10.", "definition": "A binding energy is the energy that takes one electron out of that atom's core shell, with the other electrons relaxed and the nuclei held, as in the main line of an X-ray photoelectron spectrum (XPS). It counts from the Fermi level. For a shift from a gas, the clean face's work function is added. A shift is this line less the other, so that a positive one is a higher binding energy. Its initial-state part is the change in the depth of the shell's Kohn–Sham level without a hole, and its final-state part is the rest, which is negative where the hole is better screened. Satellites, multiplets and vibrations are left out.", "method": "Plane-wave PAW DFT in VASP 6.6.1, in r²SCAN, RPBE and PBEsol, all on that one structure, with a cutoff of 450 eV, real-space projectors, Gaussian smearing of 0.15 eV, a shifted 3×3 mesh, and the Coulomb kernel cut off across the vacuum. The PAW files are Ni, Si_GW, Ga_d, C and H. Each energy is the difference of two self-consistent total energies, with and without the hole (ΔSCF). The hole is spherical and has no spin, and the rest of the core is frozen. The runs have no spin. The electron goes to the Fermi level. Our own classical correction, for a charge and its mirror image with the calculated dipole, takes out the repulsion of the hole's periodic images. Charges are Bader's, from critic2, and count the hole's own. They're only a rough guide to a shift, since a hole makes its atom's basin swell, and the border between two atoms of one element moves easily. So a species' gain of Bader electrons overstates what the hole draws from the slab, most of all where its atom is bonded to the surface. A bond here is a distance within about 0.4 Å of the sum of two covalent radii.", "scale": "The calculation gives only differences, so each functional is made to match one measured line of each element, which no shift depends on: Ga 2p3/2 at 1116.4 eV from the Fermi level in gallium (as given by the X-Ray Data Booklet); C 1s at 290.84 eV in CH4 gas (as given by Wang and Chong, 2025); Ni 2p3/2 at 852.8 eV from the Fermi level in NiAl (as given by Hsu et al., 1988); Si 2p3/2 at 107.1 eV in SiH4 gas (our estimate from the 107.3 eV that Ozaki et al., 2016 give for Si 2p, which we take for the doublet's centre).", "known_errors": "Our lab check was on faces of metals, clean and with atoms or small molecules. r²SCAN missed 19 measured shifts of the substrate's own top atoms by 0.07 eV on average, or 20% of their mean size (RPBE by 0.06 eV and PBEsol by 0.06 eV), and by 0.1 at most, and had the right sign in 15 of the 15 of 0.2 eV or more. It missed 34 binding energies by 0.20 eV on average, or 0.05% (RPBE by 0.26 eV and PBEsol by 0.27 eV), and by 0.7 at most. In a change of those from one species or surface to another it missed by 0.29 eV, or 23% of the changes' mean size. That met our own marks. It had no case like this one, with such a species on this sort of substrate, so these values' errors may be larger. The scale of Ga and Ni is set in a metallic crystal, and carries over to other materials less well. On such scales r²SCAN's binding energies of gases were off from measurements by -0.1 to +0.1 eV for Sn, -1.2 to -0.3 eV for Ti, -1.1 to -0.3 eV for Cr, +0.3 to +0.4 eV for Fe and +0.2 to +0.9 eV for Co (at most 0.3%), and no other element was tested. A distance between such a line and another element's has that error too, and shifts between like compounds should be surer. On the molecules by which we chose the PAW files, r²SCAN's shifts differed on average from those of all-electron PySCF, whose whole core relaxes, by 0.04 eV for Ga (2%; 4 molecules; 0.29 eV in the final-state part alone), 0.05 eV for C (1%; 10 molecules; 0.03 eV in the final-state part alone), 0.08 eV for Ni (8%; 3 molecules; 0.23 eV in the final-state part alone) and 0.18 eV for Si (7%; 6 molecules; 0.11 eV in the final-state part alone). In tests on Al, Cu or Ru, a line moved by 0.02 eV on average and 0.07 at most with the holes twice as far apart, at the same coverage (6 holes, in PBEsol); by 0.01 eV on average and 0.02 at most with a finer k-mesh (6 holes, in PBEsol); by 0.04 eV on average and 0.14 at most with a cutoff of 600 eV and exact projectors (6 holes, in r²SCAN). At the top of a tall species the holes' distance moved one by 0.11 eV. No thicker slab of a metal was tested. No shift of a surface species from a free molecule was checked against measurements, and such a one also has the error of the face's vacuum level. The lines are for this coverage, and include the field of the species in the other cells. In three PBEsol tests outside metals, a quarter of the coverage moved a line by 0.14 to 0.37 eV, or 14 to 27% of the species' change to the vacuum level. A line also depends on its structure: bonds 0.02 Å shorter moved one molecule's Hf 4f by 0.22 eV.", "substrate": {"about": "Its own lines are of a hole in a supercell of 96 atoms of the bulk crystal, at the slab's calculated lattice. The scales' crystals have lattices of their own, so even a pure metal's line can differ a little from the one that sets its scale.", "binding_energy_eV": {"Ni 2p3/2": {"r²SCAN": 853.74, "RPBE": 853.68, "PBEsol": 853.66}, "Si 2p3/2": {"r²SCAN": 99.57, "RPBE": 99.68, "PBEsol": 99.77}}, "clean_face's_work_function_eV": {"r²SCAN": 4.72, "RPBE": 4.54, "PBEsol": 4.73}, "work_function_with_the_species_in_r²SCAN_eV": 4.5}, "lines": [{"line": "Ga 2p3/2", "atom": "Ga1", "which_is": "Ga in GaMe3, bonded to 3 C, and to 2 Ni of the surface", "atoms_like_it_with_itself": 1, "bond_lengths_ang": {"C": [1.98, 1.98, 2.22], "surface Ni": [2.5, 2.53]}, "height_over_the_clean_face's_outermost_heavy_atom_ang": 2.1, "binding_energy_eV": {"r²SCAN": 1116.18, "RPBE": 1116.15, "PBEsol": 1116.13}, "shifts": [{"from": "free GaMe3's Ga bonded to 3 C", "eV": {"r²SCAN": -2.26, "RPBE": -2.32, "PBEsol": -2.21}, "initial-state_part_in_r²SCAN_eV": 0.47, "final-state_part_in_r²SCAN_eV": -2.73}], "in_r²SCAN": {"bader_charge_without_and_with_the_hole_e": [1.08, 1.16], "species'_gain_of_bader_electrons_with_the_hole": 0.74, "correction_for_the_hole's_images_already_included_eV": -0.02}}, {"line": "C 1s", "atom": "C2", "which_is": "C in GaMe3, bonded to 3 H and Ga, and to Ni of the surface", "atoms_like_it_with_itself": 1, "bond_lengths_ang": {"H": [1.09, 1.09, 1.1], "Ga": [2.22], "surface Ni": [2.1]}, "height_over_the_clean_face's_outermost_heavy_atom_ang": 2.5, "binding_energy_eV": {"r²SCAN": 283.36, "RPBE": 283.44, "PBEsol": 283.49}, "shifts": [{"from": "free GaMe3's C bonded to 3 H and Ga", "eV": {"r²SCAN": -1.49, "RPBE": -1.58, "PBEsol": -1.45}, "initial-state_part_in_r²SCAN_eV": 1.13, "final-state_part_in_r²SCAN_eV": -2.62}], "in_r²SCAN": {"bader_charge_without_and_with_the_hole_e": [-0.34, -1.19], "species'_gain_of_bader_electrons_with_the_hole": 0.56, "correction_for_the_hole's_images_already_included_eV": -0.04}}, {"line": "C 1s", "atom": "C3", "which_is": "C in GaMe3, bonded to 3 H and Ga", "atoms_like_it_with_itself": 2, "bond_lengths_ang": {"H": [1.09, 1.09, 1.09], "Ga": [1.98]}, "height_over_the_clean_face's_outermost_heavy_atom_ang": 3.1, "binding_energy_eV": {"r²SCAN": 283.14, "RPBE": 283.22, "PBEsol": 283.25}, "shifts": [{"from": "free GaMe3's C bonded to 3 H and Ga", "eV": {"r²SCAN": -1.72, "RPBE": -1.8, "PBEsol": -1.7}, "initial-state_part_in_r²SCAN_eV": 0.4, "final-state_part_in_r²SCAN_eV": -2.12}], "in_r²SCAN": {"bader_charge_without_and_with_the_hole_e": [-0.43, -1.22], "species'_gain_of_bader_electrons_with_the_hole": 0.46, "range_of_the_like_atoms'_initial-state_shifts_from_this_one_eV": [0.0, 0.17], "correction_for_the_hole's_images_already_included_eV": -0.1}}, {"line": "Ni 2p3/2", "atom": "Ni4", "which_is": "surface Ni bonded to 4 Si, and to C and Ga of the species", "atoms_like_it_with_itself": 1, "bond_lengths_ang": {"Si": [2.31, 2.33, 2.34, 2.4], "species C": [2.1], "species Ga": [2.5]}, "height_over_the_clean_face's_outermost_heavy_atom_ang": 0.5, "binding_energy_eV": {"r²SCAN": 853.05, "RPBE": 853.01, "PBEsol": 853.02}, "shifts": [{"from": "the substrate's own line", "eV": {"r²SCAN": -0.68, "RPBE": -0.66, "PBEsol": -0.65}, "initial-state_part_in_r²SCAN_eV": -0.6, "final-state_part_in_r²SCAN_eV": -0.08}], "in_r²SCAN": {"bader_charge_without_and_with_the_hole_e": [-0.28, 0.05], "correction_for_the_hole's_images_already_included_eV": 0.0}}, {"line": "Ni 2p3/2", "atom": "Ni5", "which_is": "surface Ni bonded to 5 Si, and to Ga of the species", "atoms_like_it_with_itself": 1, "bond_lengths_ang": {"Si": [2.29, 2.3, 2.31, 2.36, 2.66], "species Ga": [2.53]}, "height_over_the_clean_face's_outermost_heavy_atom_ang": -0.1, "binding_energy_eV": {"r²SCAN": 853.15, "RPBE": 853.1, "PBEsol": 853.09}, "shifts": [{"from": "the substrate's own line", "eV": {"r²SCAN": -0.59, "RPBE": -0.58, "PBEsol": -0.57}, "initial-state_part_in_r²SCAN_eV": -0.57, "final-state_part_in_r²SCAN_eV": -0.02}], "in_r²SCAN": {"bader_charge_without_and_with_the_hole_e": [-0.39, -0.02], "correction_for_the_hole's_images_already_included_eV": 0.0}}], "agreement_of_the_functionals": {"shifts_whose_sign_they_agree_on": 5, "shifts_whose_sign_they_disagree_on": 0, "their_mean_span": "0.08 eV, or 6% of the shifts' mean size"}, "clean_face's_top_atoms'_binding_energies_in_r²SCAN_eV": ["Ni bonded to 4 Si, 0.0 Å deep: 852.90", "Ni bonded to 5 Si, 0.1 Å deep: 852.82", "Ni bonded to 6 Si, 1.4 Å deep: 853.49", "Ni bonded to 6 Si, 2.0 Å deep: 853.55"], "structure": {"about": "In Å, with z along the outward normal. The atoms with lines are numbered, and the rest of the species and the slab's nearest atoms follow.", "cell_ang": [[10.179, 0.0, 0.0], [0.0, 11.095, 0.0], [0.0, 0.0, 21.0]], "atoms": ["Ga1 0.00 0.00 0.00", "C2 2.15 -0.37 0.40", "C3 -1.03 -1.35 1.02", "Ni4 1.79 -0.48 -1.67", "Ni5 -0.69 -0.93 -2.25", "H -0.93 -1.12 2.09", "H -0.67 -2.36 0.84", "H -2.09 -1.32 0.76", "C -0.11 1.89 0.59", "H -1.10 2.34 0.50", "H 0.61 2.53 0.08", "H 0.15 1.87 1.66", "H 2.63 0.56 0.68", "H 1.60 -0.74 1.28", "H 2.91 -1.14 0.24", "Si -2.33 -1.17 -3.84", "Si 0.56 0.60 -3.42", "Si 3.31 1.15 -2.28", "Si -1.57 1.21 -2.29", "Si 0.98 -2.60 -2.18", "Si 2.67 -1.16 -3.73", "Ni -0.61 -2.61 -4.11", "Si -1.52 -3.45 -2.17", "Ni 4.37 -0.92 -2.27", "Si 0.94 4.04 -2.16", "Ni -3.31 -0.17 -2.15", "Ni -0.71 -0.36 -5.32", "Si 3.65 -3.44 -2.14", "Ni 1.90 2.43 -3.56"]}, "run_times": ["the ground state of a slab in VASP, in PBEsol and then RPBE and then r²SCAN (93 atoms): 1,652 s on 16 vCPUs (AMD EPYC).", "a core hole of a slab in VASP, in PBEsol and then RPBE and then r²SCAN, 5 runs (93 atoms): 1,044 to 2,017 s each on 16 vCPUs (AMD EPYC)."]}